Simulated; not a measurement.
{"formula": "NdHO", "space_group": "P4/nmm", "property": "phonon spectrum", "method": {"name": "harmonic phonons by finite displacements in r²SCAN", "program": "Our DFT code for the forces and phonopy 4.13 for the interpolation, with our own scripts for the force constants and sums", "known_error": "In our tests of r²SCAN on insulators without moments, the highest optical frequency at Γ, without any longitudinal shift, was typically 1.3% from the measured one (91 crystals) and the entropy at 298 K 1.2% (62), with nine in ten within about 6 and 4%, but one soft polar mode was 30% too low."}, "notes": ["The force constants are from frozen waves at 6 distinct wavevectors, on a superlattice that is at least 11 Å across.", "The LO–TO splitting is from Born charges and ε∞ found by perturbation theory in our DFT code with r²SCAN.", "The optical frequencies at Γ are without the shift of the longitudinal modes.", "The sums over the modes are given whether or not the crystal survives to each temperature, and leave out anharmonicity and thermal expansion.", "The sums also lack the part of the 4f electrons that are held in the core.", "An instability between the calculated wavevectors could be missed, as could a weak one to a uniform strain.", "The Debye temperature is that of a Debye spectrum with the same mean frequency, and can lie far from the usual one, which rests on the sound waves.", "The dispersion's lines are in the reciprocal axes of the conventional cell, and run from Γ up to the wave that doubles the primitive cell. A point with * is interpolated, which is least sure for the lowest branches, and can make a real mode imaginary. At ζ = 0 the longitudinal modes have their shift for that direction.", "Our tests of these vibrations against measurement had no crystal with a partly filled 4f shell in the core.", "The remaining notes are on the crystal's structure and ground state.", "A real form can lie above another if it is made at high pressure or temperature. DFT can also misrank two forms, as r²SCAN puts rutile above anatase, and hcp Co above bcc.", "Nd is calculated as trivalent, with its 4f electrons held in the core, so their moment and levels are left out. Its PAW file is pslibrary's, regenerated with an added f projector that was set by agreement with VASP.", "The gap in r²SCAN is usually too narrow, but the 4f levels that are left out, above all Pr's and Tb's, can really lie inside a wide gap, and make the real one narrower still."], "caution": "The crystal's structure or ground state is in some doubt; see the notes after the results.", "values": {"has_imaginary_modes": false, "highest_frequency_cm-1": 1134, "optical_frequencies_at_gamma_cm-1": [88, 89, 98, 98, 107, 107, 118, 118, 124, 128, 129, 129, 131, 139, 165, 167, 171, 171, 216, 216, 216, 237, 273, 279, 279, 305, 319, 319, 322, 329, 343, 344, 345, 345, 359, 359, 368, 385, 385, 391, 456, 456, 470, 477, 478, 717, 733, 769, 769, 830, 830, 830, 860, 876, 876, 916, 940, 953, 985, 989, 989, 998, 1013, 1013, 1048, 1048, 1061, 1079, 1089], "highest_longitudinal_frequency_at_gamma_cm-1": 1126, "frequencies_at_zone_boundary_cm-1": {"X": [60, 60, 65, 65, 106, 106, 106, 106, 109, 109, 112, 112, 126, 126, 138, 138, 146, 146, 174, 174, 193, 193, 202, 202, 289, 289, 294, 294, 305, 305, 309, 309, 342, 342, 351, 351, 361, 361, 386, 386, 407, 407, 417, 417, 453, 453, 496, 496, 751, 751, 766, 766, 823, 823, 881, 881, 897, 897, 926, 926, 966, 966, 1007, 1007, 1017, 1017, 1027, 1027, 1067, 1067, 1070, 1070], "Z": [73, 73, 88, 89, 89, 90, 90, 91, 91, 101, 105, 105, 125, 136, 136, 150, 156, 156, 173, 173, 186, 198, 198, 203, 256, 285, 285, 320, 326, 335, 335, 338, 338, 339, 339, 369, 369, 370, 382, 382, 405, 420, 465, 466, 466, 473, 500, 503, 705, 725, 777, 777, 820, 823, 823, 863, 873, 873, 949, 962, 971, 983, 996, 996, 1005, 1017, 1017, 1040, 1040, 1072, 1082, 1134], "R": [80, 80, 92, 92, 94, 94, 97, 97, 106, 106, 113, 113, 133, 133, 140, 140, 154, 154, 169, 169, 184, 184, 196, 196, 298, 298, 311, 311, 318, 318, 327, 327, 335, 335, 360, 360, 372, 372, 378, 378, 444, 444, 461, 461, 461, 461, 482, 482, 743, 743, 765, 765, 823, 823, 829, 829, 898, 898, 938, 938, 973, 973, 986, 986, 1020, 1020, 1026, 1026, 1062, 1062, 1107, 1107], "M": [83, 83, 84, 84, 85, 85, 91, 91, 120, 120, 120, 120, 148, 148, 150, 150, 151, 151, 165, 165, 180, 180, 189, 189, 274, 274, 282, 282, 311, 311, 322, 322, 338, 338, 344, 344, 346, 346, 380, 380, 395, 395, 435, 435, 445, 445, 519, 519, 729, 729, 786, 786, 795, 795, 880, 880, 902, 902, 927, 927, 979, 979, 1000, 1000, 1020, 1020, 1032, 1032, 1058, 1058, 1075, 1075], "A": [91, 91, 91, 91, 92, 92, 102, 102, 117, 117, 120, 120, 128, 128, 138, 138, 161, 161, 171, 171, 180, 180, 185, 185, 286, 286, 293, 293, 316, 316, 335, 335, 349, 349, 350, 350, 364, 364, 384, 384, 446, 446, 457, 457, 461, 461, 495, 495, 726, 726, 787, 787, 806, 806, 826, 826, 925, 925, 925, 925, 983, 983, 997, 997, 1018, 1018, 1022, 1022, 1037, 1037, 1112, 1112]}, "dispersion_cm-1": {"(ζ, 0, 0)": {"ζ = 0": [0, 0, 0, 88, 89, 98, 98, 107, 108, 118, 119, 124, 128, 129, 129, 131, 139, 165, 167, 171, 171, 216, 216, 216, 237, 273, 279, 292, 305, 319, 322, 329, 343, 344, 345, 345, 359, 359, 368, 375, 385, 391, 456, 456, 470, 471, 477, 478, 717, 733, 769, 830, 830, 830, 860, 867, 876, 916, 940, 953, 958, 985, 989, 993, 998, 1013, 1013, 1048, 1048, 1061, 1079, 1089], "ζ = 1/4*": [33, 33, 59, 79, 95, 96, 102, 103, 108, 115, 116, 124, 127, 128, 129, 136, 152, 158, 164, 170, 177, 209, 210, 211, 259, 277, 286, 295, 304, 314, 321, 329, 336, 342, 346, 353, 356, 367, 370, 378, 386, 399, 439, 446, 452, 464, 488, 492, 734, 735, 772, 786, 826, 844, 868, 873, 881, 915, 924, 946, 956, 979, 997, 1000, 1010, 1012, 1022, 1042, 1049, 1064, 1077, 1083], "ζ = 1/2": [60, 60, 65, 65, 106, 106, 106, 106, 109, 109, 112, 112, 126, 126, 138, 138, 146, 146, 174, 174, 193, 193, 202, 202, 289, 289, 294, 294, 305, 305, 309, 309, 342, 342, 351, 351, 361, 361, 386, 386, 407, 407, 417, 417, 453, 453, 496, 496, 751, 751, 766, 766, 823, 823, 881, 881, 897, 897, 926, 926, 966, 966, 1007, 1007, 1017, 1017, 1027, 1027, 1067, 1067, 1070, 1070]}, "(ζ, ζ, 0)": {"ζ = 0": [0, 0, 0, 88, 89, 98, 98, 107, 108, 118, 119, 124, 128, 129, 129, 131, 139, 165, 167, 171, 171, 216, 216, 216, 237, 273, 279, 292, 305, 319, 322, 329, 343, 344, 345, 345, 359, 359, 368, 375, 385, 391, 456, 456, 470, 471, 477, 478, 717, 733, 769, 830, 830, 830, 860, 867, 876, 916, 940, 953, 958, 985, 989, 993, 998, 1013, 1013, 1048, 1048, 1061, 1079, 1089], "ζ = 1/4*": [45, 45, 83, 86, 87, 96, 99, 106, 110, 110, 117, 119, 121, 130, 138, 155, 157, 157, 158, 169, 171, 202, 204, 207, 267, 281, 282, 300, 306, 307, 307, 336, 341, 343, 345, 346, 355, 360, 376, 386, 389, 403, 420, 434, 442, 465, 500, 508, 733, 745, 771, 774, 818, 830, 877, 882, 883, 901, 926, 942, 961, 982, 993, 1006, 1014, 1019, 1026, 1032, 1052, 1067, 1072, 1082], "ζ = 1/2": [83, 83, 84, 84, 85, 85, 91, 91, 120, 120, 120, 120, 148, 148, 150, 150, 151, 151, 165, 165, 180, 180, 189, 189, 274, 274, 282, 282, 311, 311, 322, 322, 338, 338, 344, 344, 346, 346, 380, 380, 395, 395, 435, 435, 445, 445, 519, 519, 729, 729, 786, 786, 795, 795, 880, 880, 902, 902, 927, 927, 979, 979, 1000, 1000, 1020, 1020, 1032, 1032, 1058, 1058, 1075, 1075]}, "(0, 0, ζ)": {"ζ = 0": [0, 0, 0, 88, 89, 98, 98, 107, 107, 118, 118, 124, 129, 129, 129, 131, 139, 165, 167, 171, 171, 216, 216, 217, 237, 273, 279, 279, 305, 319, 319, 322, 343, 344, 345, 345, 359, 359, 368, 385, 385, 391, 456, 456, 470, 475, 478, 513, 717, 733, 769, 769, 830, 830, 830, 860, 876, 876, 940, 953, 971, 985, 989, 989, 998, 1013, 1013, 1048, 1048, 1079, 1089, 1126], "ζ = 1/4*": [45, 45, 78, 88, 89, 95, 95, 100, 100, 108, 117, 119, 119, 124, 133, 133, 136, 169, 175, 175, 179, 208, 208, 209, 247, 283, 283, 300, 319, 328, 328, 328, 339, 344, 344, 362, 362, 369, 372, 384, 384, 404, 460, 460, 470, 471, 490, 509, 711, 730, 773, 773, 825, 826, 826, 862, 875, 875, 944, 957, 970, 984, 993, 993, 1002, 1015, 1015, 1044, 1044, 1076, 1086, 1130], "ζ = 1/2": [73, 73, 88, 89, 89, 90, 90, 91, 91, 101, 105, 105, 125, 136, 136, 150, 156, 156, 173, 173, 186, 198, 198, 203, 256, 285, 285, 320, 326, 335, 335, 338, 338, 339, 339, 369, 369, 370, 382, 382, 405, 420, 465, 466, 466, 473, 500, 503, 705, 725, 777, 777, 820, 823, 823, 863, 873, 873, 949, 962, 971, 983, 996, 996, 1005, 1017, 1017, 1040, 1040, 1072, 1082, 1134]}}, "density_of_states": {"bin_width_cm-1": 100, "percent_of_modes": [9, 23, 6, 18, 10, 1, 0, 6, 7, 9, 11, 1]}, "mean_frequency_cm-1": 478, "mean_frequency_by_element_cm-1": {"Nd": 138, "O": 376, "H": 920}, "debye_temperature_of_the_mean_frequency_K": 917, "widest_gap_cm-1": 186, "branch_groups": [{"branches": 24, "range_cm-1": [0, 217], "kinetic_energy_percent": {"Nd": 97}}, {"branches": 24, "range_cm-1": [237, 519], "kinetic_energy_percent": {"O": 95}}, {"branches": 24, "range_cm-1": [705, 1134], "kinetic_energy_percent": {"H": 98}}], "zero_point_energy_meV_per_atom": 88.9, "vibrational_free_energy_meV_per_atom": {"50 K": 89, "100 K": 87, "200 K": 78, "298 K": 62, "600 K": -17, "1000 K": -173}, "vibrational_entropy_J_per_K_mol_atoms": {"50 K": 1.5, "100 K": 5.1, "200 K": 12.2, "298 K": 18.1, "600 K": 31.5, "1000 K": 43.1}, "isochoric_heat_capacity_J_per_K_mol_atoms": {"50 K": 3.3, "100 K": 7.5, "200 K": 13.0, "298 K": 16.4, "600 K": 21.6, "1000 K": 23.6}, "isochoric_specific_heat_at_298_K_J_per_g_K": 0.305, "mean_on_site_force_constant_N_per_m": {"Nd": 199, "O": 145, "H": 51}, "rms_displacement_along_one_axis_at_298_K_Å": {"Nd": 0.067, "O": 0.078, "H": 0.146}, "rms_displacement_along_one_axis_at_0_K_Å": {"Nd": 0.032, "O": 0.056, "H": 0.138}, "rms_displacement_by_axis_at_298_K_Å": {"Nd": {"c": 0.067, "perpendicular to c": 0.067}, "O": {"c": 0.08, "perpendicular to c": 0.076}, "H": {"c": 0.142, "perpendicular to c": 0.147}}}, "structure": {"origin_choice": 2, "cell": {"a": 7.894, "c": 5.575}, "sites": [["Nd", "2a", 0.75, 0.25, 0], ["Nd", "2c", 0.25, 0.25, 0.0538], ["Nd", "4e", 0, 0, 0.5], ["O", "8i", 0.25, 0.5147, 0.2561], ["H", "8i", 0.25, 0.0206, 0.7529]], "relaxed_in": "r²SCAN", "starting_structure": "a calculated one from the Materials Project"}, "ground_state": {"method": "r²SCAN", "program": "our DFT code", "energy_above_hull_meV_per_atom": 25, "magnetic_order_without_4f_moments": "none"}, "notes_on_the_results": {"notes": ["The zone's boundary is listed only where a wave doubles the cell. The softest mode there has 93% of its kinetic energy on Nd, and moves the atoms mostly perpendicular to c. Nd moves furthest.", "The remaining notes are on the crystal's structure and ground state.", "The crystal lies 25 meV per atom above another structure of this formula, one from our own calculations in space group P-62m."]}, "run_times": {"this_property": ["Our DFT code, r²SCAN single point (24 atoms, 64 k-points): 22 s on 4 vCPUs (AMD EPYC).", "Our DFT code, r²SCAN single point, 55 runs: from 16 s (24 atoms, 64 k-points) to 57 s (48 atoms, 32 k-points) on 16 vCPUs (AMD EPYC), summing to 29 min.", "Our DFT code, r²SCAN DFPT permittivity and Born charges with their ground state (24 atoms, 48 k-points): 79 s on 16 vCPUs (AMD EPYC).", "phonopy, phonon spectrum and thermal properties from given force constants (24 atoms): 4 s on 4 vCPUs (AMD EPYC).", "phonopy, phonon density of states from given force constants (24 atoms): 2 s on 4 vCPUs (AMD EPYC).", "phonopy, phonon dispersion from given force constants (24 atoms): 2 s on 4 vCPUs (AMD EPYC).", "Together these used 8.2 vCPU-hours."]}}